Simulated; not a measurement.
{"series": "Loss of O from MOCl3 as an atom, in the gas", "what_changes": "the central atom, M", "about": "These values are gathered from the members' own records, and the series may have further members that aren't given here. A pair of members is compared in the methods that have both. The methods disagree on it if two put it in opposite orders, each by more than any stated margin, and it's otherwise too close to tell if one is within that margin. Signs are counted likewise. A percentage is null where the mean size is within the margin. Agreement between methods doesn't show that they're right.", "quantities": [{"quantity": "the reaction's enthalpy at 298 K, in kJ/mol", "methods_and_checks": [{"for": ["VOCl3", "MoOCl3"], "about": "Single points, in Gaussian bases, on PBE0-D3(BJ) structures, with shared vibrational and spin–orbit terms. CCSD(T) is in a triple-zeta basis, with MP2's correction to quadruple zeta. A member may never have been made. The check that follows covers only the members that are marked as within it. On 30 measured transition metals' bond enthalpies (nearly all to F, Cl or methyl, and none of them to Zr or Hf), ωB97M-V is off by a mean of 18 kJ/mol (4.8%), and passes the marks that were set beforehand."}, {"for": ["POCl3"], "about": "Single points, in Gaussian bases, on PBE0-D3(BJ) structures, with shared vibrational and spin–orbit terms. CCSD(T) is in a triple-zeta basis, with MP2's correction to quadruple zeta. A member may never have been made. The check that follows covers only the members that are marked as within it. On 36 measured main-group bond enthalpies (nearly all to H, halogens or alkyls, and none of them to Ga or In), ωB97M-V is off by a mean of 10 kJ/mol (3.1%), and passes the marks that were set beforehand."}], "members": [{"member": "VOCl3", "note": "ωB97M-V's reaction energy is 66 kJ/mol below CCSD(T)'s 564 (both electronic), so the main value is unsure. The DFT code warned of VCl3 in CCSD(T) (reference not lowest), so that method's value is less sure.", "ωB97M-V": 489.6, "PBE0-D3(BJ)": 504.4, "r²SCAN-D4": 593.4, "ωB97M(2)": 615.1, "CCSD(T)": 556.0}, {"member": "MoOCl3", "ωB97M-V": 565.7, "PBE0-D3(BJ)": 567.3, "r²SCAN-D4": 613.5, "ωB97M(2)": 612.1, "CCSD(T)": 586.4}, {"member": "POCl3", "ωB97M-V": 505.7, "PBE0-D3(BJ)": 503.5, "r²SCAN-D4": 521.8, "ωB97M(2)": 511.8, "CCSD(T)": 507.2}], "agreement": {"margin": 4.0, "all methods": {"on_each_member's_sign": {"agree": 3, "disagree": 0}, "on_each_pair's_order": {"agree": 1, "disagree": 1, "too_close_to_tell": 1}}, "PBE0-D3(BJ) against ωB97M-V": {"on_each_member's_sign": {"agree": 3, "disagree": 0}, "on_each_pair's_order": {"agree": 2, "disagree": 0, "too_close_to_tell": 1}, "mean_difference": 4.73, "mean_absolute_difference_as_percent_of_the_mean_size": 1.2, "mean_absolute_difference_in_changes_between_members_as_percent_of_their_mean_size": 22.3}, "r²SCAN-D4 against ωB97M-V": {"on_each_member's_sign": {"agree": 3, "disagree": 0}, "on_each_pair's_order": {"agree": 2, "disagree": 1}, "mean_difference": 55.9, "mean_absolute_difference_as_percent_of_the_mean_size": 10.7, "mean_absolute_difference_in_changes_between_members_as_percent_of_their_mean_size": 115.2}, "ωB97M(2) against ωB97M-V": {"on_each_member's_sign": {"agree": 3, "disagree": 0}, "on_each_pair's_order": {"agree": 1, "disagree": 1, "too_close_to_tell": 1}, "mean_difference": 59.3, "mean_absolute_difference_as_percent_of_the_mean_size": 11.4, "mean_absolute_difference_in_changes_between_members_as_percent_of_their_mean_size": 156.9}, "CCSD(T) against ωB97M-V": {"on_each_member's_sign": {"agree": 3, "disagree": 0}, "on_each_pair's_order": {"agree": 2, "disagree": 1}, "mean_difference": 29.5, "mean_absolute_difference_as_percent_of_the_mean_size": 5.7, "mean_absolute_difference_in_changes_between_members_as_percent_of_their_mean_size": 85.3}}}, {"quantity": "the length of the bond that breaks, in Å", "methods_and_checks": ["Relaxed in PBE0-D3(BJ), in the DFT code. On 33 measured gas-phase bond lengths, PBE0-D3(BJ) is off by a mean of 0.009 Å (0.5%), and passes the marks that were set beforehand."], "members": [{"member": "VOCl3", "PBE0-D3(BJ)": 1.538}, {"member": "MoOCl3", "PBE0-D3(BJ)": 1.642}, {"member": "POCl3", "PBE0-D3(BJ)": 1.451}]}]}